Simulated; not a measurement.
{"formula": "Sc4SbPTe2", "space_group": "P2/m", "property": "orbital make-up of the electronic states", "method": {"name": "r²SCAN, with Löwdin's projections of the states", "program": "our DFT code", "known_error": "In our tests on 61 crystals, our DFT code and VASP agreed within 0.05 eV on a centre and 1 point on a share nine times in ten, but another choice of orbitals often changes a share by 10 to 60% of itself, and typically moves a centre by 0.1 eV, or by 0.3 for an early metal's d and 0.7 for a metal's p."}, "notes": ["Our DFT code projects the states on free atoms' orbitals, made orthogonal by Löwdin's method, and our own script averages over energy, so counts and shares are approximate.", "A shell's centre is the mean energy of the middle 80% of its filled states, over all its element's atoms, and its marks are the means around their 10% and 90% points. Its count includes its share of the bonds, so a formally empty shell has one too.", "Energies are from the Fermi level, and states are counted down to −17 eV. A shell may have gaps between its marks, so its centre is a mean and needn't be a level. Weight in a distant band can pull a mark far out, and the centre too.", "Densities of states are of both spins, and are converged to about 5%, except beside narrow peaks and in dips. Those at the Fermi level are averaged over about 0.1 eV, so beside a steep edge they take in its tail.", "The rest of the states lies in shells that aren't named, such as most elements' outer s, or in no orbital, as between the atoms. Most metals' empty p shells aren't projected on, so their neighbours' counts and shares take in part of that weight.", "The d shell of Sc is wide enough to take in part of the neighbours' states, so its weight in the filled states and at the Fermi level can be too high.", "These states are calculated without spin–orbit coupling, which would split Sb 5p and Te 5p."], "structure": {"cell": {"a": 7.042, "b": 4.026, "c": 7.101, "beta": 109.08}, "sites": [["Sc", "2m", 0.2809, 0, 0.7867], ["Sc", "2n", 0.2636, 0.5, 0.2231], ["Sb", "1a", 0, 0, 0], ["P", "1e", 0.5, 0.5, 0], ["Te", "1f", 0, 0.5, 0.5], ["Te", "1g", 0.5, 0, 0.5]], "relaxed_in": "r²SCAN", "starting_structure": "a calculated one from the Alexandria database"}, "values": {"filled_shells": {"Sc 3d": {"electrons_per_atom": 1.9, "centre_eV": -2.77, "lower_mark_eV": null, "upper_mark_eV": -0.2}, "Sb 5s": {"electrons_per_atom": 1.6, "centre_eV": -9.99, "lower_mark_eV": -10.3, "upper_mark_eV": -8.8}, "Sb 5p": {"electrons_per_atom": 4.0, "centre_eV": -3.05, "lower_mark_eV": -4.9, "upper_mark_eV": -1.9}, "P 3p": {"electrons_per_atom": 4.1, "centre_eV": -3.53, "lower_mark_eV": -5.0, "upper_mark_eV": -2.6}, "Te 5s": {"electrons_per_atom": 1.7, "centre_eV": -12.31, "lower_mark_eV": -13.0, "upper_mark_eV": -11.1}, "Te 5p": {"electrons_per_atom": 4.7, "centre_eV": -3.93, "lower_mark_eV": -5.5, "upper_mark_eV": -2.3}}, "states_at_the_fermi_level_per_eV_per_atom": 0.5, "mean_states_per_eV_per_atom_in_ranges_from_the_fermi_level": {"−1.5 to 0 eV": 0.2, "−0.3 to 0 eV": 0.46, "0 to 0.3 eV": 0.5, "0 to 1.5 eV": 0.97}, "shares_at_the_fermi_level_percent": {"Sc 3d": 86, "Te 5p": 4, "Sb 5p": 2, "P 3p": 1, "the rest": 7}, "states_at_the_fermi_level_per_eV_per_atom_of_its_element": {"Sc 3d": 0.87, "Sb 5s": 0.005, "Sb 5p": 0.072, "P 3p": 0.045, "Te 5s": 0.004, "Te 5p": 0.083}}, "ground_state": {"method": "r²SCAN", "program": "our DFT code", "energy_above_hull_meV_per_atom": 57, "magnetic_order": "none"}, "notes_on_the_results": {"notes": ["Part of Sc 3d lies far down, among the s bands, which pull its lower mark down to −7.2 eV, so that isn't given as a value.", "Within 1.5 eV of the Fermi level the density of states, per eV and atom and averaged over about 0.1 eV, is highest (2.26) at the upper end of that range. Within 1.5 eV of the Fermi level it is lowest (0.062) at −1.10 eV."]}, "run_times": {"this_property": ["Our DFT code, r²SCAN single point with density of states (8 atoms, 324 k-points, 1,600-point k-mesh for the density of states): 35 s on 16 vCPUs (AMD EPYC)."]}}